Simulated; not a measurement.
{"formula": "NaScAs2O7", "space_group": "C2", "property": "orbital make-up of the electronic states", "method": {"name": "r²SCAN, with Löwdin's projections of the states", "program": "our DFT code", "known_error": "In our tests on 61 crystals, our DFT code and VASP agreed within 0.05 eV on a centre and 1 point on a share nine times in ten, but another choice of orbitals often changes a share by 10 to 60% of itself, and typically moves a centre by 0.1 eV, or by 0.3 for an early metal's d and 0.7 for a metal's p."}, "notes": ["Our DFT code projects the states on free atoms' orbitals, made orthogonal by Löwdin's method, and our own script averages over energy, so counts and shares are approximate.", "A shell's centre is the mean energy of the middle 80% of its filled states, over all its element's atoms, and its marks are the means around their 10% and 90% points. Its count includes its share of the bonds, so a formally empty shell has one too.", "What a shell has below the lowest energy that is counted, as in the 2s bands of N, O and F, is left out, so its count can be short.", "Energies are from the valence-band top, and states are counted down to −12 eV, or −17 for As 4s. A shell may have gaps between its marks, so its centre is a mean and needn't be a level. Weight in a distant band can pull a mark far out, and the centre too.", "The shares of the highest filled and the lowest empty state are means over any states that are degenerate with them. Those within 0.3 eV can differ, since a flatter band nearby can outweigh that state.", "The d shell of Sc is wide enough to take in part of the neighbours' states, so its weight in the filled states can be too high.", "The remaining notes are on the crystal's structure and ground state.", "The gap in r²SCAN is typically 20 to 30% too narrow, by our tests."], "caution": "Some of these results are doubtful; see the notes after them.", "structure": {"cell": {"a": 6.959, "b": 8.74, "c": 4.828, "beta": 101.97}, "sites": [["Na", "2a", 0, 0, 0], ["Sc", "2a", 0, 0.3851, 0], ["As", "4c", 0.2143, 0.7162, 0.414], ["O", "2b", 0, 0.7925, 0.5], ["O", "4c", 0.123, 0.2051, 0.2807], ["O", "4c", 0.1685, 0.5476, 0.2535], ["O", "4c", 0.2384, 0.3531, 0.8039]], "relaxed_in": "r²SCAN", "starting_structure": "a calculated one from the Materials Project"}, "values": {"filled_shells": {"Sc 3d": {"electrons_per_atom": 1.1, "centre_eV": -2.65, "lower_mark_eV": -5.7, "upper_mark_eV": -0.8}, "As 4s": {"electrons_per_atom": 0.5, "centre_eV": -8.26, "lower_mark_eV": -9.4, "upper_mark_eV": -6.6}, "As 4p": {"electrons_per_atom": 1.2, "centre_eV": -4.44, "lower_mark_eV": -6.5, "upper_mark_eV": -2.4}, "O 2p": {"electrons_per_atom": 5.0, "centre_eV": -2.04, "lower_mark_eV": -5.5, "upper_mark_eV": -0.3}}, "shares_within_0.3_eV_of_the_valence_band_top_percent": {"O 2p": 98, "Sc 3d": 1, "the rest": 1}, "shares_within_0.3_eV_of_the_conduction_band_bottom_percent": {"As 4s": 25, "O 2p": 22, "Sc 3d": 5, "As 4p": 1, "the rest": 48}, "shares_of_the_highest_filled_state_percent": {"O 2p": 99, "the rest": 1}, "shares_of_the_lowest_empty_state_percent": {"As 4s": 23, "O 2p": 19, "Sc 3d": 2, "As 4p": 1, "the rest": 54}}, "ground_state": {"method": "r²SCAN", "program": "our DFT code", "energy_above_hull_meV_per_atom": 0, "magnetic_order": "none"}, "notes_on_the_results": {"notes": ["The rest of the states lies in shells that aren't named, such as most elements' outer s, or in no orbital, as between the atoms. At the conduction-band bottom it is so large that the named shells are a poor description. Most metals' empty p shells aren't projected on, so their neighbours' counts and shares take in part of that weight."]}, "run_times": {"this_property": ["Our DFT code, r²SCAN single point with density of states (11 atoms, 150 k-points, 1,452-point k-mesh for the density of states): 27 s on 16 vCPUs (AMD EPYC)."]}}